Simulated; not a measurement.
{"formula": "Sc6Ag2CO", "space_group": "Fm-3m", "property": "relaxed structure and formation energy", "method": {"name": "r²SCAN", "program": "dft", "known_error": "On alloys and other crystals with few anions or none in our tests, it missed measured formation enthalpies by 0.05 eV per atom and volumes by 1.5% on average. Its competing phases and elements may have used any of our builds. Put on one zero, their energies agreed within 0.13 meV per atom in nine of ten, but about one magnetic run in fifty ended in another state."}, "notes": ["A learned potential took the relaxation's first steps, and DFT finished it. No distortion of lower symmetry was looked for, except any that an order of spins or orbitals brings, so the crystal may be unstable against one.", "The hull is built from a list of measured and predicted phases of these elements, in the same method. Most of those were relaxed by a learned potential and then loosely by DFT, which in a few left the potential's cell as it was.", "In our tests the cohesive energies of 22 transition metals missed by 0.4 eV per atom on average, and a compound carries its elements' errors in proportion.", "The states at the Fermi level are averaged over about 0.1 eV.", "Our list of phases has no other structure of this formula, so none was compared."], "caution": "Some of these results are doubtful; see the notes after them.", "structure": {"cell": {"a": 8.91}, "sites": [["Sc", "24e", 0.2481, 0, 0], ["Ag", "8c", 0.25, 0.25, 0.25], ["C", "4a", 0, 0, 0], ["O", "4b", 0.5, 0.5, 0.5]], "relaxed_in": "r²SCAN", "before_relaxation": {"source": "a guess, made by putting other elements into another crystal's structure, and relaxing or resizing it with learned potentials", "space_group": "Fm-3m", "cell": {"a": 8.844}, "sites": [["Sc", "24e", 0.2473, 0, 0], ["Ag", "8c", 0.25, 0.25, 0.25], ["C", "4a", 0, 0, 0], ["O", "4b", 0.5, 0.5, 0.5]]}}, "values": {"formation_energy_eV_per_atom": -0.966, "energy_above_hull_meV_per_atom": 10, "cohesive_energy_eV_per_atom": 5.0, "band_gap_eV": 0.0, "states_at_fermi_level_per_eV_per_atom": 0.69, "unenhanced_sommerfeld_coefficient_mJ_per_K2_per_mol_of_atoms": 1.62, "density_g_per_cm3": 4.82, "volume_Å3_per_atom": 17.68, "magnetic_order": "ferromagnetic", "kind_of_order_is_decided_in_this_method": true, "net_moment_μB_per_formula_unit": 2.38, "dimensions_of_bonding": 3, "is_polar": false, "nearest_neighbours_Å": {"Sc–C": 2.21, "Sc–O": 2.24, "Sc–Ag": 3.15}, "neighbours": {"Sc": "1 C at 2.21 Å, 1 O at 2.24 Å (C–Sc–O 180°), 8 Sc (4 at 3.13 and 4 at 3.17 Å) and 4 Ag at 3.15 Å", "Ag": "12 Sc at 3.15 Å [cuboctahedron]", "C": "6 Sc at 2.21 Å [CSc₆ octahedron]", "O": "6 Sc at 2.24 Å [OSc₆ octahedron]"}, "lowest_mixture_of_other_formulas": [{"formula": "Sc2Ag", "space_group": "Fd-3m", "share_of_atoms": 0.6, "formation_energy_eV_per_atom": -0.195, "structure_is_from": "Alexandria"}, {"formula": "Sc2CO", "space_group": "I4_1/amd", "share_of_atoms": 0.4, "formation_energy_eV_per_atom": -2.146, "structure_is_from": "our own calculations"}], "energy_above_that_mixture_meV_per_atom": 10}, "notes_on_the_results": {"notes": ["The formation energy is relative to hcp Sc (ferromagnetic in r²SCAN, unlike the real metal; the moments lower that metal by about 40 meV per Sc atom), fcc Ag, graphite and O₂ molecules.", "The relaxed crystal is itself among the listed phases, one built by analogy with a form of Sc₆Cd₂CO.", "DFT often gives a metal weak moments that the real one lacks, so this one's may not be real."]}, "run_times": {"relaxation_and_ground_state": ["The learned potential PET-MAD, first guess at the structure, which DFT may not use (10 atoms): 11 s on 4 vCPUs (AMD EPYC).", "r²SCAN single point, 8 runs (10 atoms): from 7 s (6×6×6 k-mesh, light settings) to 27 s (6×6×6 k-mesh, spin-polarised, light settings) on 4 vCPUs (AMD EPYC), summing to 1.9 min.", "r²SCAN single point, 6 runs (20 atoms, spin-polarised): from 12 s (108 k-points, light settings) to 23 s (256 k-points) on 16 vCPUs, summing to 1.7 min.", "r²SCAN relaxation, 2 runs (spin-polarised): 10 s (10 atoms, 6×6×6 k-mesh, 5 steps) and 26 s (20 atoms, 108 k-points, 6 steps) on 16 vCPUs (AMD EPYC).", "r²SCAN single point with band energies (10 atoms, 8×8×8 k-mesh, bands at 68 k-points, spin-polarised): 14 s on 16 vCPUs (AMD EPYC).", "Together these used 48 vCPU-minutes."]}}